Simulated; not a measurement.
{"molecule": "MoF", "what": "How molybdenum monofluoride ionises, takes up an electron and breaks into ions, in the gas", "formula": "FMo", "about": "Each species is calculated as one molecule in vacuum, in its lowest form found. Molecules are chosen to fill series, and some have never been made.", "series": ["The ions of MF, in the gas", "The ions of MoX, in the gas", "The ions of MoOₙF, in the gas", "The ions of Mo(NtBu)ₙF, in the gas", "The ions of MoCpₙF, in the gas", "The ions of MoHₙF, in the gas", "The ions of MoFₙ, in the gas", "The ions of MoFClₙ, in the gas", "Ions by the loss of F from MF, in the gas", "Ions by the loss of X from MoX, in the gas", "Ions by the loss of F from MoOₙF, in the gas", "Ions by the loss of F from Mo(NtBu)ₙF, in the gas", "Ions by the loss of F from MoCpₙF, in the gas", "Ions by the loss of F from MoHₙF, in the gas", "Ions by the loss of F from MoFₙ, in the gas", "Ions by the loss of F from MoFClₙ, in the gas"], "method": {"program": "PySCF 2.15.1, with density fitting. Our own code converges most of its orbitals, by direct minimisation, moves the atoms, and does some of its sums in a faster order.", "structures": "Relaxed in ωB97X-D3(BJ) and def2-TZVP (def2-SVP on C and H past 12 atoms), with core potentials beyond Kr, and with diffuse s and p functions for an anion. Differences of its forces gave the harmonic vibrations. Hirshfeld's charges and spins rest on spherical, spin-restricted Hartree–Fock atoms in their ground configurations, with fractional fillings.", "search": "A neutral's shapes, conformers and spins were searched with the learned potential OrbMol-v2, and then with DFT. Each ion was relaxed in its likely spins, first in def2-SVP, from the neutral's structure, from forms that the potential proposed and, with up to 8 atoms, from stretched and bent ones. It's the lowest form that any start reached, even if its bonds changed. Other isomers weren't searched for, and may lie lower.", "energies": "Differences of single points on those structures, with all electrons and scalar relativity (X2C), in x2c-TZVPPall with diffuse s, p and d functions (on H, x2c-TZVPall with a diffuse s). Each electronic state is the lowest found in ωB97X-D3(BJ), and the other methods start from it. Open shells are unrestricted, and so is a singlet where that was found to lower it. The main method is ωB97M-V, whose VV10 term is added after convergence, and B2GP-PLYP is a double hybrid. Each species has the spin that is lowest in ωB97M-V, unless all three other functionals put another lower. PBE0, and r²SCAN more so, tend to spread a hole or an extra electron too widely, which makes such ions too stable. An anion counts only if it holds its electron, in ωB97M-V and at its own structure, since the energy of one that doesn't depends on the basis.", "CCSD(T)": "On BHandHLYP's determinant of the same state, in x2c-QZVPPall with diffuse s to f functions (on H, x2c-TZVPPall with diffuse s and p). The empty orbitals are cut to the natural ones with fillings over about 10⁻⁴, and MP2 adds the rest. The valence is correlated, with the outer core of groups 1 to 12 and the filled d shell of groups 13 and 14. It isn't extrapolated to a complete basis.", "shared_terms": "Every method's value includes the same spin–orbit shift, from two-component X2C with Boettger's screening, in a split-valence basis, with 30% exact and 70% non-collinear Slater exchange, whose spin part is scaled where a transition metal's spin would otherwise change. In tests that scaling itself lowered a state by up to 0.14 eV (2% of an ionisation energy), and which states had it isn't recorded. The shift can also miss much of a degenerate level's lowering, which matters most in small radicals of heavy metals. Adiabatic values and thresholds are for 0 K, with the same unscaled zero-point energies. Vertical ones have none. An affinity is positive where the anion lies below the neutral.", "neutrals_whose_search_was_refined_in_PBE0-D3(BJ)_in_dft": ["MoF"]}, "checks_against_measurements": ["On 24 measured vertical ionisation energies of transition metals' compounds (d⁰ and d¹⁰ halides and oxides, metallocenes and two carbonyls), ωB97M-V is off by a mean of 0.22 eV (2.3%), which passes the limit of 5% that was set beforehand, as do its trends. It had no case like this one, so this counts as unchecked.", "On 23 measured adiabatic ionisation energies of transition metals' compounds (small oxides, carbonyls, Cp compounds and three monofluorides), ωB97M-V is off by a mean of 0.22 eV (2.9%), which passes the limit of 5% that was set beforehand, as do its trends. It had no case like this one, so this counts as unchecked.", "On 36 measured adiabatic electron affinities of transition metals' compounds (mostly oxides and carbonyls, with only two halides), ωB97M-V is off by a mean of 0.20 eV (9.8%), which passes the limit of 12% that was set beforehand, as do its trends. It had no case like this one, so this counts as unchecked.", "On 14 measured vertical detachment energies (two thirds of them of metal halides' closed-shell anions), ωB97M-V is off by a mean of 0.13 eV (2.7%), but that is too few to judge. It gave no value for 1 more. Its mean signed error is -2.0%, and its largest is 0.22 eV. Its differences between related molecules are 17% off, and 5 of the 5 that are clearly not zero have the right sign. The other methods' mean errors are PBE0-D3(BJ) 11.1% on 14, r²SCAN-D4 15.0% on 14, B2GP-PLYP-D3(BJ) 5.4% on 14, CCSD(T) 1.2% on 14.", "On 16 measured thresholds of dissociative ionisation (of halomethanes, three hydrides and three carbonyls), ωB97M-V is off by a mean of 0.25 eV (2.1%), which passes the limit of 3% that was set beforehand, as do its trends. It had no case like this one, so this counts as unchecked.", "Vertical affinities and the other thresholds have no check of their own."], "check_of_the_search": "120 of these molecules, of up to 25 atoms, were drawn at random and calculated again from other starts, with twice the search. Of 63 main-group ones, 59 kept their ionisation energies and adiabatic affinity within 0.05 eV (about 0.5% of an ionisation energy), and in 1 a value changed by over 0.2 eV or only one search found the ion. Of 57 with a transition metal, 54 kept their ionisation energies and adiabatic affinity within 0.05 eV (about 0.5% of an ionisation energy), and in none a value changed by over 0.2 eV or only one search found the ion.", "check_in_a_second_code": "Psi4 1.11 repeated ωB97M-V's single points for 56 small molecules drawn at random, from its own first guess and with no search for the electronic state. Of 99 adiabatic ionisation energies and affinities, 88 agree within 0.02 eV (about 0.2% of an ionisation energy, or 1% of an affinity), and 9 differ by over 0.1 eV. In 8 of those Psi4's total energies are the higher, as they would be if it stopped in a higher state. The median difference is 0.3 meV. ", "doubts": ["Some of these results are doubtful; see the notes after them."], "ionisation": {"vertical_ionisation_energy": {"eV": {"ωB97M-V": 7.91, "PBE0-D3(BJ)": 8.11, "r²SCAN-D4": 8.31, "B2GP-PLYP-D3(BJ)": 7.95, "CCSD(T)": 8.05}, "agreement": "They agree on its sign, and span 0.40 eV (5% of ωB97M-V's).", "of_which_eV": {"spin–orbit": -0.01}}, "adiabatic_ionisation_energy": {"eV": {"ωB97M-V": 7.86, "PBE0-D3(BJ)": 8.05, "r²SCAN-D4": 8.26, "B2GP-PLYP-D3(BJ)": 7.9, "CCSD(T)": 8.01}, "agreement": "They agree on its sign, and span 0.40 eV (5% of ωB97M-V's).", "of_which_eV": {"zero-point": 0.01, "spin–orbit": -0.01}}, "the_ion's_relaxation_from_the_neutral's_structure_in_ωB97M-V_eV": -0.06, "the_orbital_that_is_emptied_in_ωB97M-V": {"percent_on": {"Mo 5s": 62, "Mo 4d": 30, "beyond the free atoms' filled and partly filled shells": 6}, "rms_radius_Å": 1.7, "without_that_electron_it_is_a": "quintet"}}, "attachment": {"vertical_electron_affinity": {"eV": {"ωB97M-V": 0.87, "PBE0-D3(BJ)": 0.64, "r²SCAN-D4": 0.61, "B2GP-PLYP-D3(BJ)": 0.78, "CCSD(T)": 0.93}, "agreement": "They agree on its sign, and span 0.32 eV (37% of ωB97M-V's).", "of_which_eV": {"spin–orbit": 0.02}}, "adiabatic_electron_affinity": {"eV": {"ωB97M-V": 0.88, "PBE0-D3(BJ)": 0.65, "r²SCAN-D4": 0.61, "B2GP-PLYP-D3(BJ)": 0.79, "CCSD(T)": 0.94}, "agreement": "They agree on its sign, and span 0.33 eV (37% of ωB97M-V's).", "of_which_eV": {"zero-point": 0.01, "spin–orbit": 0.0}}, "anion's_vertical_detachment_energy": {"eV": {"ωB97M-V": 0.89, "PBE0-D3(BJ)": 0.67, "r²SCAN-D4": 0.64, "B2GP-PLYP-D3(BJ)": 0.81, "CCSD(T)": 0.96}, "agreement": "They agree on its sign, and span 0.32 eV (36% of ωB97M-V's).", "of_which_eV": {"spin–orbit": 0.0}}, "the_ion's_relaxation_from_the_neutral's_structure_in_ωB97M-V_eV": -0.02, "the_extra_electron's_orbital_in_the_relaxed_anion_in_ωB97M-V": {"percent_on": {"Mo 5s": 86, "beyond the free atoms' filled and partly filled shells": 10}, "rms_radius_Å": 2.7, "without_that_electron_it_is_a": "sextet"}}, "breaking": {"a_threshold_is": "The least energy that an electron has to bring, for two parts at rest in their lowest forms. An ion can appear later than that, since no barrier or rate of breaking is calculated, and attachment happens only at the molecule's resonances, which aren't calculated either. A negative threshold means that the step gives out energy. To break a bond into neutrals or an ion pair, an electron usually has to excite the molecule first, which can take several eV more than the energy given. Only the breaks that are listed were calculated, and another, such as one within a ligand or the loss of H2 or HX, may need less.", "breaks": [{"parts": [{"species": "Mo", "name": "molybdenum atom", "spins": {"Mo": "septet", "Mo⁺": "sextet", "Mo⁻": "sextet"}, "in_ωB97M-V_eV": {"adiabatic ionisation energy": 6.91, "adiabatic electron affinity": 0.62}}, {"species": "F", "name": "fluorine atom", "spins": {"F": "doublet", "F⁺": "triplet", "F⁻": "singlet"}, "in_ωB97M-V_eV": {"adiabatic ionisation energy": 17.43, "adiabatic electron affinity": 3.34}}], "thresholds": [{"bond dissociation energy at 0 K": "MoF → Mo + F", "eV": {"ωB97M-V": 4.86, "PBE0-D3(BJ)": 4.67, "r²SCAN-D4": 4.82, "B2GP-PLYP-D3(BJ)": 4.83, "CCSD(T)": 4.77}, "agreement": "They agree on its sign, and span 0.19 eV (4% of ωB97M-V's).", "of_which_eV": {"zero-point": -0.04, "spin–orbit": 0.0}}, {"dissociative ionisation": "e⁻ + MoF → Mo⁺ + F + 2 e⁻", "eV": {"ωB97M-V": 11.77, "PBE0-D3(BJ)": 11.86, "r²SCAN-D4": 12.3, "B2GP-PLYP-D3(BJ)": 11.81, "CCSD(T)": 11.85}, "agreement": "They agree on its sign, and span 0.53 eV (5% of ωB97M-V's).", "of_which_eV": {"zero-point": -0.04, "spin–orbit": 0.0}, "dissociation_energy_of_MoF⁺_into_these_in_ωB97M-V_eV": 3.91}, {"dissociative ionisation": "e⁻ + MoF → Mo + F⁺ + 2 e⁻", "eV": {"ωB97M-V": 22.29, "PBE0-D3(BJ)": 22.1, "r²SCAN-D4": 22.35, "B2GP-PLYP-D3(BJ)": 22.2, "CCSD(T)": 22.09}, "agreement": "They agree on its sign, and span 0.26 eV (1% of ωB97M-V's).", "of_which_eV": {"zero-point": -0.04, "spin–orbit": 0.0}, "dissociation_energy_of_MoF⁺_into_these_in_ωB97M-V_eV": 14.43}, {"dissociative attachment": "e⁻ + MoF → Mo⁻ + F", "eV": {"ωB97M-V": 4.24, "PBE0-D3(BJ)": 4.32, "r²SCAN-D4": 4.5, "B2GP-PLYP-D3(BJ)": 4.27, "CCSD(T)": 4.07}, "agreement": "They agree on its sign, and span 0.43 eV (10% of ωB97M-V's).", "of_which_eV": {"zero-point": -0.04, "spin–orbit": 0.0}, "dissociation_energy_of_MoF⁻_into_these_in_ωB97M-V_eV": 5.12}, {"dissociative attachment": "e⁻ + MoF → Mo + F⁻", "eV": {"ωB97M-V": 1.52, "PBE0-D3(BJ)": 1.45, "r²SCAN-D4": 1.54, "B2GP-PLYP-D3(BJ)": 1.48, "CCSD(T)": 1.42}, "agreement": "They agree on its sign, and span 0.12 eV (8% of ωB97M-V's).", "of_which_eV": {"zero-point": -0.04, "spin–orbit": 0.0}, "dissociation_energy_of_MoF⁻_into_these_in_ωB97M-V_eV": 2.4}, {"ion pair": "e⁻ + MoF → Mo⁺ + F⁻ + e⁻", "eV": {"ωB97M-V": 8.44, "PBE0-D3(BJ)": 8.64, "r²SCAN-D4": 9.01, "B2GP-PLYP-D3(BJ)": 8.45, "CCSD(T)": 8.51}, "agreement": "They agree on its sign, and span 0.57 eV (7% of ωB97M-V's).", "of_which_eV": {"zero-point": -0.04, "spin–orbit": 0.0}}]}], "notes": ["In ωB97M-V the lowest dissociative ionisation here is e⁻ + MoF → Mo⁺ + F + 2 e⁻, at 11.77 eV. It's the lowest in the other methods too.", "In ωB97M-V the lowest dissociative attachment here is e⁻ + MoF → Mo + F⁻, at 1.52 eV. It's the lowest in the other methods too."]}, "structures": [{"species": "MoF", "spin": "sextet", "⟨S²⟩_in_ωB97M-V": 8.76, "in_ωB97X-D3(BJ)": {"parts": [{"part": "Mo", "count": 1, "Hirshfeld_charge_e": 0.33, "Hirshfeld_spin": 4.88}, {"part": "F", "count": 1, "distances_Å": {"Mo–F": 1.897}, "Hirshfeld_charge_e": -0.33, "Hirshfeld_spin": 0.12}], "zero_point_energy_eV": 0.039, "harmonic_wavenumbers_cm⁻¹": "623", "atoms_Å": "Mo 0.000 0.000 0.000; F -1.876 -0.072 -0.274"}}, {"species": "MoF⁺", "spin": "quintet", "⟨S²⟩_in_ωB97M-V": 6.01, "spins_relaxed": ["singlet", "triplet", "quintet"], "starts_relaxed": {"by DFT": 6}, "in_ωB97X-D3(BJ)": {"parts": [{"part": "Mo", "count": 1, "Hirshfeld_charge_e": 1.22, "Hirshfeld_spin": 3.84}, {"part": "F", "count": 1, "distances_Å": {"Mo–F": 1.833}, "Hirshfeld_charge_e": -0.22, "Hirshfeld_spin": 0.16}], "zero_point_energy_eV": 0.046, "harmonic_wavenumbers_cm⁻¹": "744", "atoms_Å": "Mo 0.000 0.000 0.000; F -1.812 -0.035 -0.271"}}, {"species": "MoF⁻", "spin": "quintet", "⟨S²⟩_in_ωB97M-V": 6.2, "spins_relaxed": ["singlet", "triplet", "quintet", "septet"], "electronic_energies_of_other_low_spins_over_this_one_eV": {"septet": {"ωB97M-V": 0.25, "PBE0-D3(BJ)": -0.01, "r²SCAN-D4": -0.07, "B2GP-PLYP-D3(BJ)": 0.21}}, "starts_relaxed": {"by DFT": 10}, "in_ωB97X-D3(BJ)": {"parts": [{"part": "Mo", "count": 1, "Hirshfeld_charge_e": -0.59, "Hirshfeld_spin": 3.9}, {"part": "F", "count": 1, "distances_Å": {"Mo–F": 1.946}, "Hirshfeld_charge_e": -0.41, "Hirshfeld_spin": 0.1}], "zero_point_energy_eV": 0.033, "harmonic_wavenumbers_cm⁻¹": "539", "atoms_Å": "Mo 0.000 0.000 0.000; F -1.924 -0.037 -0.288"}}], "notes_on_the_results": {"doubts": ["The methods disagree on the spin of MoF⁻: the septet is lower in r²SCAN-D4, by up to 0.07 eV. The relaxed MoF⁻ is taken as the quintet in every method."]}, "run_times": ["ωB97X-D3(BJ) relaxations of a neutral species, with its vibrations, and its single points in four functionals and with spin–orbit coupling, and its ions at that structure, its Hartree–Fock orbitals and its dipole in small fields, in PySCF, 3 runs (1 to 2 atoms): 14 to 163 s each on 4 vCPUs (AMD EPYC).", "CCSD(T) in a quadruple-zeta basis, in PySCF, 3 runs (2 atoms): 30 to 120 s each on 8 vCPUs (AMD EPYC).", "ωB97X-D3(BJ) relaxations of a cation, with its vibrations, and its single points in four functionals and with spin–orbit coupling, in PySCF, 3 runs (1 to 2 atoms): 10 to 87 s each on 4 vCPUs (AMD EPYC).", "ωB97X-D3(BJ) relaxations of an anion, with its vibrations, and its single points in four functionals and with spin–orbit coupling, in PySCF, 3 runs (1 to 2 atoms): 13 to 236 s each on 4 vCPUs (AMD EPYC).", "CCSD(T) in a quadruple-zeta basis, in PySCF, 6 runs (1 atoms): 7 to 31 s each on 4 vCPUs (AMD EPYC)."]}